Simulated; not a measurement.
{"film": "amorphous In–Ga–Zn oxide (In:Ga:Zn = 10:1:1)", "defect": "one added H", "method": "Plane-wave PAW DFT in VASP 6.6.1, with the potentials In_d, Ga_d_GW, Zn, O and H, at 450 eV, in a periodic amorphous cell of about 72 metal atoms, made self-consistent at the one k-point (¼, ¼, ¼). Each run begins with a rough one in PBEsol, which in a charged cell gives a BRMIX warning, as it starts from neutral atoms. Every run is a single point at a structure that r²SCAN relaxed in our DFT code, in a cell that a learned potential had quenched. A defect's structure is a minimum from a search about one site. It needn't be the lowest there, nor its charge the stable one. The cell has one defect for about 100 O, and a uniform background cancels any charge. Its O are matched to the perfect film's by the least movement, which also names any vacant site, and a distance from the defect is from the nearest of that site and its H. r²SCAN and LAK are meta-GGAs, and HSE06 is a screened hybrid. A quadrupole coupling, as NMR sees it, is C_Q = eQV_zz/h, where V_zz is the largest principal value in size of the electric field gradient at the nucleus, with the atoms at rest and no spin. η is that tensor's asymmetry, from 0 to 1, and near 1 the sign of C_Q means little. Q is 2.85783 for ²H, −25.58 for ¹⁷O, 772 for ¹¹⁵In, 107 for ⁷¹Ga and 122 for ⁶⁷Zn, in mb (Pyykkö, Mol. Phys. 116, 1328, 2018), the last good to 8%. The cores are frozen, so their polarisation is left out. The atoms described are any H, any hydroxyl's O, the nearest metal to any H on metal and, where electrons are trapped, the nearby metal or pair of metals whose spheres gain most s electrons in r²SCAN. Beside an H, those must also match the metals that hold the electrons in our DFT code. If that leaves no O or no metal, the most changed one is added, which is that within 4 Å whose 1s level the defect moves most, up or down. In, Ga and Zn count as bonded to O within 2.65, 2.35 and 2.5 Å, and to H within 2.45, 2.2 and 2.25, and H to O within 1.3.", "film's_making": "The film is modelled by 7 cubic, periodic and stoichiometric cells of 177 atoms, with no surface and no hydrogen of their own. A learned potential cooled each from a melt, at 30 K/ps from 1,900 to 700 K, at no pressure. Most compositions were cooled more slowly, but those like this one then tend to crystallise. 1 more of this film's cells was dropped for beginning to crystallise. r²SCAN relaxed the cells to zero pressure, though a cube keeps a shear stress of about 1 GPa, and aged them: it put a vacancy (neutral, and +2) or a proton at each O, or a hydride beside each metal atom, relaxed, undid that and relaxed again, and kept any form that was over 0.04 eV lower with no O–O or metal–metal bond. A wider search can still find lower ones. A sputtered or ALD film isn't made so, and its structure may differ.", "known_errors": "Against PySCF's r²SCAN with all electrons in 11 small molecules, the gradients at In, Ga and Zn were on average 10 to 12% too small with the usual potentials, and 2 to 4% with semicore ones, which free the next s and p shells. With either they were about 4% too small at O, and 3% too large at H. In four cells of amorphous InGaZnO₄, semicore potentials raised In's by 10%, Ga's by 9% and Zn's by 4%. No value here is corrected for that. In five defects' cells with the usual potentials, a cutoff of 600 eV or four k-points moved an element's in r²SCAN by under 1% on average. No larger cell was tried, and no second code has repeated a film.", "lab_check": "Against seven measured couplings of Zn, Ga and O in crystalline oxides and hydroxides, r²SCAN's median miss was 20%, which misses our bar of 15%, LAK's 20% and HSE06's 18%. r²SCAN's were 20 to 26% too small at three Ga, 43% at the one Zn, and up to 17% too large at three O. With semicore potentials, which we tried afterwards, its median miss was 18%. We found none at In or H, or in a film.", "series": "Quadrupole couplings: added H atoms in amorphous In–Ga–Zn oxide (In:Ga:Zn = 10:1:1)", "cell": {"name": "cell 4, site 117", "atoms_with_no_defect": "In60 Ga6 Zn6 O105", "side_Å": 13.36, "film's_density_g/cm³": 6.57}, "charge": "−1", "hydrogen_is": "H on metal", "atoms_within_4_Å_of_the_defect_or_described_below,_by_their_numbers_in_this_cell,_xyz_in_Å": "H 177: 0.00 0.00 0.00; In 51: 0.17 -1.61 -0.90; In 59: -1.67 1.11 -1.09; O 117: -0.89 -0.31 -2.38; O 155: 2.41 -0.86 1.09; O 98: -1.46 -2.35 0.38; O 116: -0.22 1.42 2.42; In 38: 1.88 1.11 1.87; O 157: -0.84 2.83 -0.30; O 103: 1.43 1.82 -1.91; O 112: -3.02 0.28 0.20; Ga 61: -2.64 -1.25 1.17; O 89: 1.54 -1.31 -2.65; Ga 65: 0.94 3.21 -0.79; O 100: 0.99 -3.42 0.00; In 33: 0.77 0.51 -3.48; O 120: 1.99 3.02 0.72; In 25: -0.50 -0.53 3.67; O 84: -2.38 -0.71 2.91; In 17: -1.41 3.22 1.65; O 101: 0.29 -2.44 3.08; O 93: -0.47 -3.16 -2.39", "about_this_form": ["This form came from a search for H on metal, which usually isn't the lowest at this charge: in r²SCAN a hydroxyl beside a metal–metal bond is often lower."], "nuclei": [{"nucleus": "²H of atom 177", "is": "an H on metal", "neighbours_(and_how_many_O_each_metal_has)": "In at 1.85 Å (5 O), In at 2.28 Å (4 O); nearest O at 2.57 and 2.78 Å", "C_Q_MHz": {"r²SCAN": 0.036, "LAK": 0.037, "HSE06": 0.036}, "η": {"r²SCAN": 0.47, "LAK": 0.47, "HSE06": 0.47}}, {"nucleus": "¹⁷O of atom 155", "is": "the most changed O within 4 Å", "neighbours_(and_how_many_O_each_metal_has)": "In at 2.12 Å (5 O), In at 2.18 Å (6 O), In at 2.26 Å (6 O)", "from_the_defect_Å": 2.78, "in_the_perfect_film": "In at 2.19 Å (6 O), In at 2.20 Å (5 O), In at 2.25 Å (6 O)", "moved_from_there_Å": 0.68, "in_the_perfect_film_in_r²SCAN": {"C_Q_MHz": 4.57, "η": 0.11}, "C_Q_MHz": {"r²SCAN": 3.44, "LAK": 3.25, "HSE06": 3.63}, "η": {"r²SCAN": 0.59, "LAK": 0.58, "HSE06": 0.58}}, {"nucleus": "¹¹⁵In of atom 51", "is": "the nearest metal to an H on metal", "neighbours": "O at 2.19, 2.20, 2.24, 2.24 and 2.24 Å; H at 1.85 Å; nearest metal In at 3.28 Å", "from_the_defect_Å": 1.85, "in_the_perfect_film": "O at 2.12, 2.16, 2.16, 2.21, 2.25 and 2.40 Å; nearest metal In at 3.33 Å", "moved_from_there_Å": 0.35, "in_the_perfect_film_in_r²SCAN": {"C_Q_MHz": -189, "η": 0.88}, "C_Q_MHz": {"r²SCAN": 233, "LAK": 230, "HSE06": 245}, "η": {"r²SCAN": 0.79, "LAK": 0.81, "HSE06": 0.79}}], "other_atoms_within_4_Å": {"columns": "the atom (and its neighbours), its distance from the defect in Å, C_Q in MHz in the perfect film in r²SCAN, the same here in r²SCAN, LAK and HSE06, and η here in r²SCAN", "rows": ["In 59 (4 O and 1 H, was 4 O) 2.28 88 -158 -155 -166 0.67", "O 117 (In4, was In3) 2.57 3.79 -1.32 1.22 -1.39 0.93", "O 98 (In2Ga) 2.80 4.75 4.11 3.73 4.37 0.76", "O 116 (In4) 2.82 2.44 2.25 2.10 2.38 0.85", "In 38 (6 O) 2.88 160 211 207 223 0.53", "O 157 (In2Ga) 2.97 6.28 6.32 5.94 6.52 0.18", "O 103 (In2Ga) 3.00 5.30 5.32 4.97 5.56 0.60", "O 112 (In2Ga) 3.04 4.61 4.85 4.38 5.17 0.61", "Ga 61 (4 O) 3.15 -13.9 -15.0 -15.1 -15.8 0.70", "O 89 (In3Zn) 3.33 -0.56 -0.77 -0.75 -0.78 0.15", "Ga 65 (4 O) 3.44 -9.6 -10.0 -10.0 -10.5 0.48", "O 100 (In4) 3.56 1.82 1.77 1.68 1.85 0.41", "In 33 (5 O) 3.60 197 246 244 257 0.31", "O 120 (In3Ga) 3.68 2.08 2.18 2.05 2.28 0.69", "In 25 (6 O) 3.74 183 199 198 209 0.47", "O 84 (In2Ga) 3.83 5.89 5.92 5.44 6.18 0.20", "In 17 (5 O) 3.88 -273 -275 -272 -293 0.41", "O 101 (In4) 3.94 1.48 1.48 1.39 1.58 0.66", "O 93 (In4) 3.99 1.44 1.24 1.26 1.22 0.76"]}, "run_times": ["r²SCAN ground state, with core levels and field gradients, in VASP, 2 runs (177 to 178 atoms): 661 to 814 s each on 16 vCPUs (Intel Xeon).", "LAK ground state, with core levels and field gradients, in VASP (178 atoms): 1,105 s on 16 vCPUs (AMD EPYC).", "HSE06 ground state, with core levels and field gradients, in VASP (178 atoms): 3,601 s on 16 vCPUs (AMD EPYC)."]}